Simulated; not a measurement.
{"formula": "SrCl2", "space_group": "Fm-3m", "property": "the elastic constants, and the bulk, shear and Young's moduli", "method": {"name": "small strains, starting from the crystal as relaxed in rVV10", "program": "VASP 6.6.1", "run_in": "rVV10", "as_run": ["VASP strained the relaxed crystal, in rVV10."], "in_general": "The cell is strained slightly along each independent direction, its atoms are relaxed, and the elastic constants are read from the stresses, in the ground state's own method and magnetic order. The moduli are Hill's means for a dense polycrystal at 0 K. They say how a perfect crystal gives at first, and nothing of when it yields or breaks. Our DFT code, VASP or ABINIT gives the forces and stresses, and our own scripts fit the constants to them. Outside our DFT code they also relax the atoms, and they correct VASP's stress for its cutoff."}, "notes": ["VASP strained the relaxed crystal, in rVV10."], "structure": {"cell": {"a": 6.984}, "sites": [["Sr", "4a", 0, 0, 0], ["Cl", "8c", 0.25, 0.25, 0.25]], "relaxed_in": "rVV10", "starting_structure": "a measured one from the Crystallography Open Database"}, "values": {"bulk_modulus_in_GPa": 39, "shear_modulus_in_GPa": 15, "Young's_modulus_in_GPa": 39}, "notes_on_the_results": {"notes": ["Elastic constants in GPa (atoms relaxed under strains of about 1%): C₁₁ = 74.2, C₁₂ = 22.0, C₄₄ = 9.6.", "A polycrystal, by Hill's mean: bulk modulus 39.4 GPa, shear modulus 14.5 GPa, Young's modulus 38.8 GPa, Poisson's ratio 0.34."]}, "run_times": {"this_calculation": ["The learned potential PET-OMat, finite-difference Hessian to precondition DFT's relaxation, 2 runs (3 atoms): 11 to 12 s each on 4 vCPUs (AMD EPYC).", "VASP, rVV10 relaxation in a fixed cell for the elastic constants, 2 runs (3 atoms, 6×6×6 k-mesh, 3 steps): 59 to 86 s each on 16 vCPUs.", "Together these used 40 vCPU-minutes."]}}